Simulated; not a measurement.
{"formula": "Cs2KRh(CN)6", "space_group": "P2_1/c", "property": "large polarons", "method": {"name": "r²SCAN, by Fröhlich's model and Feynman's solution of it, from the band masses, the Born charges and the vibrations at Γ", "program": "dft", "known_error": "In our tests on six simple semiconductors and halides, the electrons' coupling lay within 20% of the value that follows from measurements in five (listed by Devreese, arXiv:cond-mat/0004497) and was half of it in CuCl (whose measured phonon we took from memory), and holes, edges of d or f bands and compounds of Pb, Bi or Po weren't tested."}, "notes": ["Masses are in electron masses, at the polar phonons' energy from each band edge, and α is the Fröhlich coupling. The model leaves out short-range forces, which can trap a carrier whatever its α.", "Here k is in the reciprocal vectors of the cell that is given.", "The remaining notes are on the crystal's structure and ground state.", "The gap in r²SCAN is typically 20 to 30% too narrow, by our tests."], "caution": "Some of these results are doubtful; see the notes after them.", "structure": {"cell": {"a": 7.743, "b": 8.266, "c": 13.511, "beta": 124.11}, "sites": [["Cs", "4e", 0.2218, 0.0742, 0.7473], ["K", "2a", 0, 0, 0], ["Rh", "2d", 0.5, 0, 0.5], ["C", "4e", 0.2539, 0.1312, 0.4653], ["C", "4e", 0.3272, 0.7021, 0.955], ["C", "4e", 0.41, 0.0261, 0.3299], ["N", "4e", 0.1084, 0.2056, 0.4426], ["N", "4e", 0.2241, 0.6824, 0.4276], ["N", "4e", 0.3589, 0.0448, 0.2317]], "relaxed_in": "r²SCAN", "starting_structure": "a calculated one from the Open Quantum Materials Database"}, "values": {"electron_frohlich_coupling": null, "electron_polaron_binding_meV": null, "electron_polaron_mass_m_e": null, "hole_frohlich_coupling": null, "hole_polaron_binding_meV": null, "hole_polaron_mass_m_e": null, "mean_longitudinal_polar_phonon_meV": null}, "ground_state": {"method": "r²SCAN", "program": "dft", "energy_above_hull_meV_per_atom": 1, "magnetic_order": "none"}, "notes_on_the_results": {"notes": ["A polar vibration is so soft that the coupling depends on small errors in the forces. The lowest polar one lies at 23 cm⁻¹, and its kinetic energy is 60% Cs, 14% Rh, 14% N and 10% C. Adding (2.5 meV)² to the square of each vibration's energy changes the coupling by more than our limit of 8%.", "ε∞ is 2.36 and ε₀ is 5.18, and 1/ε∞ − 1/ε₀, as a mean over directions, is 0.229. The longitudinal polar modes that screen most lie between 7 and 23 meV. One mean stands for them only roughly. Of all this, only ε∞ counts as a value.", "Electrons, at the zone-boundary point k = (0.5, 0.5, −0.5): the conductivity mass is 9.7, and α uses ⟨√m⟩² = 14, over 2 bands. Summed over the polar modes, α is 27.83, and with a mean phonon of 14 meV the length √(ħ/2mω) is 4.4 Å. The polaron is bound by 1230 meV, and its mass is 250000. With the band's anisotropy, the coupling is taken to add to the polaron's mass as α = 34.04 would in a round band. The bands' mixing, which is left out, would make the polaron heavier. By direction and band, the masses run from about 5.0 to 120 or more, so one mass stands for them only roughly. The polaron's binding and mass are unsure, since so strongly coupled a carrier may well trap itself and hop, which a large polaron's model doesn't describe. None of these numbers for the electrons counts as a value, since they rest on that soft vibration, and since in r²SCAN another valley at a point near k = (0.31, 0.05, −0.45), or a flat stretch of the band, lies within 0.05 eV of their edge, and the model leaves that out.", "Holes, at the zone-boundary point k = (0.5, 0.5, −0.5): the conductivity mass is 7.3, and α uses ⟨√m⟩² = 7.2, over 2 bands. Summed over the polar modes, α is 19.69, and with a mean phonon of 15 meV the length √(ħ/2mω) is 6.0 Å. The polaron is bound by 647 meV, and its mass is 21000. The bands' mixing, which is left out, would make the polaron heavier. By direction and band, the masses run from about 3.2 to 13 or more, so one mass stands for them only roughly. The polaron's binding and mass are unsure, since so strongly coupled a carrier may well trap itself and hop, which a large polaron's model doesn't describe. None of these numbers for the holes counts as a value, since they rest on that soft vibration, and since in r²SCAN another valley at the zone-boundary point k = (0.5, 0, 0), or a flat stretch of the band, lies within 0.05 eV of their edge, and the model leaves that out."]}, "run_times": {"this_property": ["r²SCAN DFPT Γ-point phonons, permittivity and Born charges with their ground state (32 atoms, 18 k-points, further k-points of its own for the field's response): 2.3 min on 16 vCPUs (Intel Xeon).", "r²SCAN single point with band energies, 5 runs (32 atoms, 18 k-points): from 9 s (bands at 17 k-points) to 38 s (bands at 105 k-points) on 16 vCPUs (Intel Xeon), summing to 88 s.", "Together these used 60 vCPU-minutes."]}}